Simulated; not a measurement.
{"formula": "CaMgSn6", "space_group": "P4/mmm", "property": "optical response and colour of a metal", "method": {"name": "r²SCAN", "program": "dft", "known_error": "In our tests on 21 metals, its reflectance near 633 nm missed the measured one by 4 percentage points in the median, but by 19 to 28 in copper, TiN and AuAl₂, and in an earlier test by 38 in VN."}, "notes": ["The spectrum is that of independent particles, without local fields or spin–orbit coupling. The free electrons' damping isn't calculated, but taken as 0.1 eV. The transitions between bands are smeared by 0.1 eV, and their lifetimes, which would smooth peaks and dips, are left out.", "A reflectance is a flat surface's at normal incidence, and the colour is that of its mirror reflection in daylight. They and ε are means over polarisations. The film is free-standing and has that mean ε, and the sunlight is AM1.5G. The sphere is far smaller than the wavelength, and a value for a range is a mean over photon energy.", "The lowest plasmon is taken as the first energy at which ε₁ rises through zero with an ε₂ under 2, or under 5 if that zero is sharp. The strongest peak of energy loss can lie far higher. Over 8 eV ε₁ often grazes zero, so the plasmon can be many eV wide, and another zero could have counted. Its energy hasn't been tested against measurement.", "The remaining notes are on the crystal's structure and ground state.", "r²SCAN puts grey tin, the reference for Sn, about 0.1 eV per atom too far below white tin, the metal (against the real difference in Mehl et al., arXiv:2010.07168). So a metal's formation energy can be about 0.1 eV too high for each Sn atom, as our fit to measured intermetallics also finds, with a wide scatter. That changes its energy above the hull only where elemental Sn is a competing phase."], "values": {"unscreened_plasma_energy_of_free_electrons_eV": 5.91, "least_unscreened_plasma_energy_over_polarisations_eV": 5.84, "polarisation_of_plasmon_and_onset": "none, as they are those of the mean ε", "lowest_plasmon_eV": 13.13, "interband_onset_eV": null, "reflectance_percent": {"450 nm": 79, "550 nm": 84, "633 nm": 86, "650 nm": 86}, "permittivity_at_633_nm": {"ε1": -34, "ε2": 18}, "interband_ε2": {"0.5 eV": 216, "0.75 eV": 176, "1 eV": 85, "1.25 eV": 55, "1.5 eV": 34, "2 eV": 16, "3 eV": 8.7, "5 eV": 3.2}, "plasmonic_quality_−ε1/ε2_at_633_nm": 1.9, "colour_CIELAB": {"L*": 94, "a*": -1, "b*": 4, "C*": 4}, "sunlight_absorbed_by_an_opaque_piece_percent": 16, "daylight_through_a_10_nm_film_percent": 18, "width_of_hyperbolic_range_eV": 0.0, "absorption_of_a_small_sphere_in_water_um2_per_um3": {"400 to 700 nm": 8.5, "700 to 1350 nm": 1.3}, "mean_interband_ε2_from_800_to_2500_nm": 105}, "structure": {"cell": {"a": 4.71, "c": 9.423}, "sites": [["Ca", "1a", 0, 0, 0], ["Mg", "1b", 0, 0, 0.5], ["Sn", "1c", 0.5, 0.5, 0], ["Sn", "1d", 0.5, 0.5, 0.5], ["Sn", "4i", 0, 0.5, 0.2586]], "relaxed_in": "r²SCAN", "starting_structure": "a calculated one from the Alexandria database"}, "ground_state": {"method": "r²SCAN", "program": "dft", "energy_above_hull_meV_per_atom": 135, "magnetic_order": "none"}, "notes_on_the_results": {"notes": ["The free electrons' plasma energy is 5.91 eV (5.8 across c and 6.0 along c). With the transitions between bands, the lowest plasmon lies at 13.13 eV, where the mean ε₁ rises through zero and ε₂, with the free electrons' part, is 0.15.", "The mean ε₂ of the transitions between bands is already over 1 at 0.3 eV, the lowest energy that is looked at, so no onset is given. A clear window, in which it stays under 1 just above the plasmon, is looked for only where the plasmon lies under 5 eV.", "At 633 nm, depending on the polarisation, it reflects 87% across c and 84% along c, a contrast of 2 points by the unrounded values.", "The absorption of a small sphere of it in water has no strong, clear peak between 0.5 and 5 eV, but rises to 83 μm² per μm³ by 5 eV. The sphere's plasmon needs ε₁ near −3.5 and a small ε₂."]}, "run_times": {"this_property": ["r²SCAN single point with independent-particle optics (8 atoms, 294 k-points, 147-point k-mesh for the optics, 117 bands, k·p interpolation between the k-points): 65 s on 4 vCPUs (Intel Xeon)."]}}